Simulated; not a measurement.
{"formula": "Cs3Sr2Cl7", "space_group": "I4/mmm", "property": "spin–orbit splittings at the band edges", "method": {"name": "r²SCAN with spin–orbit coupling", "program": "dft", "known_error": "In our tests on 11 semiconductors with no atom heavier than tellurium, r²SCAN's split-off energies were typically 5% under the measured ones (in Carrier and Wei, arXiv:cond-mat/0403409), while its gaps are usually too narrow, and its spin splittings have had only one test against measurement (Sakano et al., arXiv:1205.3005)."}, "notes": ["The bands, and so the gap, were made self-consistent with spin–orbit coupling, with no atom moved.", "The crystal has an inversion, which with time reversal keeps every level twofold, so no band's spins are split.", "Coordinates of k are in the reciprocal axes of the conventional cell.", "The remaining notes are on the crystal's structure and ground state.", "The gap of a halide in r²SCAN+rVV10 is typically 25 to 35% too narrow, by our tests."], "structure": {"cell": {"a": 5.601, "c": 28.317}, "sites": [["Cs", "2a", 0, 0, 0], ["Cs", "4e", 0, 0, 0.1816], ["Sr", "4e", 0, 0, 0.3998], ["Cl", "2b", 0, 0, 0.5], ["Cl", "4e", 0, 0, 0.3003], ["Cl", "8g", 0, 0.5, 0.0956]], "relaxed_in": "r²SCAN+rVV10", "starting_structure": "a calculated one, made by putting other elements into a structure from the Materials Project or the Crystallography Open Database and relaxing it with the learned potential PET-OMat"}, "values": {"r²SCAN_gap_without_the_coupling_eV": 5.72, "r²SCAN_gap_with_the_coupling_eV": 5.71, "valence_top_at": "zone-boundary point k = (0.5, 0.5, 0)", "conduction_bottom_at": "Γ", "valence_spin_splitting_meV": 0, "valence_spin_splitting_coefficient_α_eV_Å": 0, "conduction_spin_splitting_meV": 0, "conduction_spin_splitting_coefficient_α_eV_Å": 0}, "ground_state": {"method": "r²SCAN+rVV10", "program": "dft", "energy_above_hull_meV_per_atom": 35, "magnetic_order": "none"}, "notes_on_the_results": {"notes": ["Without the coupling, neither edge is a threefold level that lies clear of the other bands, so no split-off energy is given."]}, "run_times": {"this_property": ["r²SCAN single point, 2 runs (12 atoms): 9 s (25 k-points) and 18 s (100 k-points) on 4 vCPUs (Intel Xeon).", "r²SCAN single point with band energies, 2 runs (12 atoms, 25 k-points): 11 s (bands at 7 k-points) and 19 s (bands at 30 k-points) on 4 vCPUs (Intel Xeon).", "r²SCAN+SOC single point with band energies (12 atoms, 25 k-points, with a search for the band edges over many further k-points): 18 s on 16 vCPUs (Intel Xeon).", "Together these used 8.6 vCPU-minutes."]}}